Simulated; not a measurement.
{"formula": "YFe2GeP", "space_group": "I4mm", "property": "magnetic ground state among collinear orders", "method": {"name": "r²SCAN", "program": "dft", "known_error": "On metals of V to Ni other than oxides and halides in our tests, it told rightly whether a magnet has a net moment or is an antiferromagnet in 82 of 96, made strong magnets' net moments 14% too large on average, and gave moments to 13 of 22 that have no magnetic order. Its competing phases and elements may have used any of our builds. Put on one zero, their energies agreed within 0.13 meV per atom in nine of ten, but about one magnetic run in fifty ended in another state."}, "notes": ["The moments are spins alone, and a site's is that within a sphere whose radius is about 0.4 of its atom's shortest bond.", "Moments that are too large can reverse the polarisation's sign, as they do in iron.", "r²SCAN puts the magnetic metals Cr, Fe and Co too low in energy beside many of their compounds, so one that has been made can seem unstable, most of all where that element is among its competing phases.", "In our tests r²SCAN made most magnetic metals' net moments too large, a few by over half. A weak moment can be several times too large, and even a large one may not be real."], "caution": "Some of these results are doubtful; see the notes after them.", "structure": {"cell": {"a": 3.864, "c": 10.463}, "sites": [["Y", "2a", 0, 0, 0], ["Fe", "4b", 0, 0.5, 0.2395], ["Ge", "2a", 0, 0, 0.3799], ["P", "2a", 0, 0, 0.6137]], "relaxed_in": "r²SCAN", "starting_structure": "a calculated one from the Open Quantum Materials Database"}, "values": {"magnetic_order": "ferromagnetic", "kind_of_order_is_decided_in_this_method": true, "net_moment_μB_per_formula_unit": 4.97, "magnetisation_T": 0.74, "site_moments_μB": {"Fe": 2.57, "Ge": -0.05}, "spin_polarisation_at_fermi_level_percent": -53, "list_of_orders": [{"order": "parallel spins", "energy_meV_per_magnetic_atom": 0}, {"order": "spins opposed in none of the Fe–Fe pairs at 2.73 Å and all at 5.23 Å", "energy_meV_per_magnetic_atom": 10.0}, {"order": "spins opposed in half of the Fe–Fe pairs at 2.73 Å and all at 5.23 Å", "energy_meV_per_magnetic_atom": 47}, {"order": "spins opposed in 1/4 of the Fe–Fe pairs at 2.73 Å and all at 5.23 Å", "energy_meV_per_magnetic_atom": 64}, {"order": "spins opposed in all of the Fe–Fe pairs at 2.73 Å and none at 5.23 Å", "energy_meV_per_magnetic_atom": 154}]}, "ground_state": {"method": "r²SCAN", "program": "dft", "energy_above_hull_meV_per_atom": 137}, "notes_on_the_results": {"notes": ["By their coarse meshes of k-points, the list's energies can be several meV off.", "The polarisation is averaged over about 0.1 eV, and is negative since it favours the minority spin.", "This is the lowest state found from 15 collinear starts. The list's distances and energies, per Fe, are from rougher runs with fewer k-points, on the structure relaxed from parallel spins. With the two compared states relaxed and with the full k-points, the best other state (spins opposed in half of the pairs at 2.73 Å and none at 5.23 Å) lies 7.7 meV per Fe higher. The list leaves out further states, from +91 up.", "The best other state, which lay at +91 meV per Fe in the rougher runs, has relaxed into a structure that differs from the ground state's by a strain of up to 3.8% and shifts of up to 0.11 Å. A start with parallel spins that is relaxed from there reaches no clearly lower form."]}}